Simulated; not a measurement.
{"material": "amorphous SiO₂/largely crystalline HfO₂ with an oxide layer of 50% Lu and 50% Pa", "family": "dipole layers between amorphous silica and largely crystalline hafnia", "design": {"dopant": "Lu", "codopant": "Pa", "share": 50}, "added_cations_1e14_per_cm2": {"Lu": 3.63, "Pa": 3.63}, "method": "Learned potentials made this structure. NEP89 quenched the two films, and PET-MAD relaxed them, and then, with every mass set to 25 u, melted the middle of the stack at 5000 K, held it at 3200 K for 4.5 ps, cooled it to 1400 K in 9 ps and then to 100 K, and relaxed it. r²SCAN at 500 eV (PAW, Γ point, dipole correction) then relaxed it for up to 12 steps, towards 0.12 eV/Å. Atoms tagged 0 stayed where the potentials put them, and those tagged 2 moved as one body. The undoped stacks' and crystalline oxides' values were calculated beforehand in the DFT code, with the same PAW files. A threshold shift is the vacuum step of a blank, which is the same stack with a layer of HfO₂, less this stack's.", "check_against_measurements": "This method missed its check: for six elements, differences between mean shifts were 0.32 V off, where 0.25 was allowed and predicting no change gives 0.44. That supports a large change's direction, and not its size. The other quantities are unchecked. No measured shift was compared for Lu. No measured shift was compared for Pa.", "limits": "There is no silicon channel, gate metal or fixed charge, and the layer was put at the interface by hand. The potentials have no explicit long-range electrostatics. PET-MAD's energies favour large dipoles more than r²SCAN's do, so it probably exaggerates differences between layers. The slab's free faces can set its gap. The melt's height is fixed by an assumed volume for each oxide, which the added thickness mostly repeats.", "note": "This is one small glass. Its step scatters from glass to glass by 0.6 to 1.2 V, depending on the layer, so only the mean of many is a prediction. A state's shares are as the DFT code divides it among the atoms, and another division would give other shares.", "zero_of_the_shifts": "The blank only adds HfO₂ to HfO₂, which should shift nothing, yet its vacuum step lies 0.26 ± 0.05 V from that of the stack with no layer, for an unknown cause. So the zero of these shifts is unsure by about that much, and those from the blank were mostly more negative than the measured ones.", "threshold_shift_of_all_cells_V": {"mean": 0.011, "standard_error": 0.061, "cells": 128, "mean_from_the_stack_with_no_layer": 0.276}, "r2SCAN": {"vacuum_step_hafnia_less_silica_eV": -1.284, "slab_gap_eV": 3.081, "highest_filled_state_shares": {"O": 0.91, "Si": 0.0, "Hf": 0.04, "Pa": 0.02, "Lu": 0.03}, "lowest_empty_state_shares": {"O": 0.1, "Si": 0.0, "Hf": 0.0, "Pa": 0.89, "Lu": 0.0}, "threshold_shift_V": 0.139, "largest_force_left_eV_per_angstrom": 1.366, "dopants": {"Lu": {"effective_coordination_number": 4.77, "oxygen_bond_angstrom": 2.169, "share_of_its_oxygens_on_Si": 0.45, "share_of_its_oxygens_on_Hf": 0.5}, "Pa": {"effective_coordination_number": 5.47, "oxygen_bond_angstrom": 2.186, "share_of_its_oxygens_on_Si": 0.2, "share_of_its_oxygens_on_Hf": 0.76}}, "Si_O_Si_bridges": 43, "oxygens_on_one_Si": 10, "O_O_bonds": 0}, "structure_from_the_learned_potentials": {"cell_angstrom": [10.5, 10.5, 29.0], "elements": "O O O O O O O O O Si O O Si Si O Si Si Si O O O O O O O Si O O O O O Si O O O O O O O O O O Si Si Si O Si O O O Si O O O Si Si O O Si Si Si O Si O Si Si O O Si O Si Si O Hf O O Hf Hf Hf O O Hf Hf O O O O Hf O O O O Hf Hf Hf Hf Hf O O O O Hf Hf O O O Hf O Hf O O O Hf Hf O O Hf O O Hf O Hf O O O Hf Hf O O O O O O Hf O O O O O O O O O O O O O Pa O O Lu Lu O O Lu O Pa Pa O O O O O Lu O Pa O O", "tags": "011011101101010001010010001001110010000111001101111111010001000001001111211122121221111211221111112221122222122211212222221212211111221222121111111111111111111111111111", "positions_angstrom": [[2.528, 2.356, 7.622], [2.568, 7.509, 10.784], [8.855, 0.143, 10.332], [9.384, 2.866, 5.349], [3.19, 4.1, 10.907], [0.681, 4.178, 11.662], [8.277, 8.477, 12.151], [5.701, 1.542, 8.007], [4.722, 2.042, 10.428], [3.227, 7.612, 9.35], [9.777, 0.232, 5.618], [10.079, 6.493, 11.968], [1.121, 2.605, 8.396], [7.414, 0.782, 10.673], [4.651, 5.591, 5.079], [5.046, 5.304, 8.233], [5.757, 1.38, 6.394], [9.271, 9.269, 9.596], [10.267, 6.33, 7.434], [5.94, 8.257, 13.522], [6.161, 8.542, 7.736], [0.676, 4.146, 8.239], [6.855, 6.354, 11.825], [8.3, 8.687, 6.067], [2.06, 7.514, 8.22], [2.782, 2.344, 6.003], [3.022, 2.373, 15.452], [6.246, 7.569, 5.293], [6.214, 5.723, 7.201], [10.457, 8.711, 10.57], [1.297, 2.269, 9.97], [9.798, 4.993, 11.342], [2.756, 3.814, 5.315], [6.211, 10.37, 5.92], [7.273, 2.27, 10.014], [10.495, 1.789, 7.554], [9.468, 9.701, 8.073], [2.093, 6.323, 5.91], [4.251, 1.66, 5.781], [3.989, 9.068, 9.078], [2.761, 2.213, 12.253], [5.851, 8.205, 10.545], [6.706, 8.83, 6.239], [8.045, 3.649, 5.935], [0.998, 9.38, 14.477], [5.304, 3.351, 12.673], [3.29, 5.213, 5.898], [8.214, 7.981, 9.698], [8.631, 4.15, 12.034], [4.451, 6.512, 9.132], [4.167, 2.969, 11.632], [5.638, 4.065, 9.064], [6.376, 10.408, 9.741], [7.628, 2.16, 17.78], [1.117, 7.121, 6.948], [5.794, 6.713, 13.086], [1.428, 1.684, 5.354], [7.371, 4.934, 5.107], [9.78, 4.975, 8.2], [1.849, 3.187, 11.194], [6.162, 5.963, 5.596], [6.855, 2.518, 5.958], [9.676, 9.382, 6.502], [8.59, 4.231, 7.375], [10.389, 1.69, 5.922], [5.602, 9.098, 9.19], [3.717, 4.89, 7.428], [0.492, 8.458, 6.257], [7.283, 7.701, 11.026], [9.417, 5.195, 9.77], [5.823, 2.485, 9.311], [9.884, 8.107, 11.973], [3.469, 8.92, 23.921], [1.476, 1.344, 19.798], [10.298, 2.443, 19.582], [8.52, 4.703, 18.102], [1.72, 2.519, 23.491], [1.721, 7.768, 23.488], [6.87, 8.865, 17.63], [6.972, 6.479, 23.857], [1.991, 7.955, 17.916], [3.469, 5.104, 22.39], [5.22, 7.767, 23.489], [1.083, 0.505, 14.525], [8.725, 4.492, 14.793], [2.263, 2.656, 18.417], [1.38, 0.029, 18.237], [10.474, 10.355, 22.39], [3.47, 0.34, 19.981], [6.373, 3.827, 16.414], [10.468, 3.67, 23.914], [5.219, 9.235, 22.101], [1.724, 6.828, 19.852], [5.269, 6.931, 19.775], [3.38, 9.479, 18.195], [5.364, 1.266, 19.779], [6.254, 1.436, 16.319], [6.957, 2.562, 20.164], [10.471, 6.48, 23.857], [3.472, 1.23, 23.863], [1.721, 3.984, 22.099], [6.718, 3.958, 18.714], [3.409, 4.373, 18.374], [8.723, 9.238, 22.097], [1.722, 1.257, 21.909], [8.724, 6.509, 21.903], [8.72, 2.517, 23.484], [10.471, 8.922, 23.915], [8.932, 6.33, 19.498], [6.968, 3.668, 23.91], [5.217, 1.256, 21.903], [6.972, 1.228, 23.854], [0.011, 8.861, 17.91], [8.878, 3.404, 16.484], [5.22, 6.506, 21.906], [8.74, 9.742, 18.214], [5.219, 2.518, 23.484], [8.72, 3.987, 22.096], [8.726, 1.259, 21.901], [10.47, 5.103, 22.389], [1.723, 6.506, 21.906], [6.971, 10.352, 22.388], [7.19, 10.188, 16.03], [3.47, 3.671, 23.917], [10.477, 0.029, 20.334], [6.969, 5.104, 22.389], [3.47, 10.353, 22.394], [3.453, 7.95, 20.051], [7.208, 0.823, 12.256], [6.339, 5.631, 14.193], [7.023, 5.32, 20.243], [4.87, 2.892, 18.666], [1.723, 9.232, 22.097], [8.722, 7.77, 23.485], [3.477, 5.32, 20.195], [3.47, 6.479, 23.861], [10.471, 1.229, 23.861], [5.218, 3.985, 22.094], [6.925, 10.487, 20.25], [6.971, 8.92, 23.914], [10.469, 5.408, 20.338], [5.286, 5.474, 18.337], [4.946, 8.202, 18.072], [5.504, 0.271, 17.981], [9.966, 1.629, 16.872], [3.363, 5.295, 16.533], [7.816, 2.11, 15.055], [7.275, 3.7, 13.611], [7.172, 7.678, 19.36], [0.413, 8.801, 15.856], [5.532, 5.828, 16.171], [7.009, 9.979, 13.901], [4.271, 6.31, 12.934], [3.246, 10.356, 16.417], [3.392, 0.491, 14.386], [6.904, 7.363, 16.465], [1.171, 6.052, 16.391], [8.703, 1.147, 19.578], [5.435, 0.864, 14.538], [1.606, 5.393, 18.398], [0.388, 3.942, 16.246], [2.519, 8.975, 13.972], [0.108, 8.765, 13.231], [2.468, 7.15, 12.791], [1.346, 6.277, 14.452], [1.397, 1.861, 16.413], [9.873, 6.915, 17.523], [10.478, 7.889, 19.731]]}, "structure_after_r2SCAN": {"cell_angstrom": [10.5, 10.5, 29.0], "elements": "O O O O O O O O O Si O O Si Si O Si Si Si O O O O O O O Si O O O O O Si O O O O O O O O O O Si Si Si O Si O O O Si O O O Si Si O O Si Si Si O Si O Si Si O O Si O Si Si O Hf O O Hf Hf Hf O O Hf Hf O O O O Hf O O O O Hf Hf Hf Hf Hf O O O O Hf Hf O O O Hf O Hf O O O Hf Hf O O Hf O O Hf O Hf O O O Hf Hf O O O O O O Hf O O O O O O O O O O O O O Pa O O Lu Lu O O Lu O Pa Pa O O O O O Lu O Pa O O", "tags": "011011101101010001010010001001110010000111001101111111010001000001001111211122121221111211221111112221122222122211212222221212211111221222121111111111111111111111111111", "positions_angstrom": [[2.528, 2.356, 7.622], [2.54, 7.23, 10.76], [8.85, 0.056, 10.307], [9.384, 2.866, 5.349], [3.163, 3.99, 11.173], [0.661, 4.071, 11.635], [8.347, 8.334, 12.032], [5.701, 1.542, 8.007], [4.627, 2.01, 10.372], [3.21, 7.541, 9.372], [9.777, 0.232, 5.618], [10.088, 6.314, 11.95], [1.121, 2.605, 8.396], [7.431, 0.733, 10.656], [4.651, 5.591, 5.079], [5.046, 5.304, 8.233], [5.757, 1.38, 6.394], [9.308, 9.193, 9.582], [10.267, 6.33, 7.434], [6.101, 7.787, 13.643], [6.161, 8.542, 7.736], [0.676, 4.146, 8.239], [7.072, 6.173, 11.686], [8.3, 8.687, 6.067], [2.06, 7.514, 8.22], [2.782, 2.344, 6.003], [3.884, 0.742, 15.804], [6.246, 7.569, 5.293], [6.214, 5.723, 7.201], [10.5, 8.63, 10.568], [1.278, 2.19, 9.94], [9.707, 4.821, 11.342], [2.756, 3.814, 5.315], [6.211, 10.37, 5.92], [7.228, 2.222, 10.023], [10.495, 1.789, 7.554], [9.468, 9.701, 8.073], [2.093, 6.323, 5.91], [4.251, 1.66, 5.781], [3.985, 9.002, 9.186], [2.639, 1.956, 12.199], [5.934, 8.089, 10.527], [6.706, 8.83, 6.239], [8.045, 3.649, 5.935], [1.224, 8.397, 14.389], [5.253, 2.837, 12.838], [3.29, 5.213, 5.898], [8.284, 7.88, 9.592], [8.585, 3.93, 12.029], [4.471, 6.498, 9.129], [4.105, 2.679, 11.758], [5.613, 4.053, 9.068], [6.322, 10.364, 9.812], [8.009, 1.114, 17.502], [1.117, 7.121, 6.948], [6.085, 6.253, 13.045], [1.428, 1.684, 5.354], [7.371, 4.934, 5.107], [9.78, 4.975, 8.2], [1.795, 3.006, 11.231], [6.162, 5.963, 5.596], [6.855, 2.518, 5.958], [9.676, 9.382, 6.502], [8.59, 4.231, 7.375], [10.389, 1.69, 5.922], [5.604, 9.031, 9.224], [3.717, 4.89, 7.428], [0.492, 8.458, 6.257], [7.369, 7.545, 10.91], [9.372, 5.099, 9.768], [5.782, 2.473, 9.323], [9.966, 7.923, 11.938], [3.928, 7.729, 23.679], [1.966, 0.165, 19.58], [10.75, 1.247, 19.278], [8.951, 3.577, 17.8], [2.179, 1.328, 23.248], [2.179, 6.577, 23.246], [7.339, 7.875, 17.398], [7.43, 5.288, 23.615], [2.369, 6.788, 17.816], [3.928, 3.913, 22.148], [5.679, 6.576, 23.247], [1.841, -0.585, 14.586], [9.05, 3.429, 14.639], [2.758, 1.562, 18.312], [2.005, -1.028, 17.882], [10.932, 9.163, 22.148], [3.902, -0.844, 19.863], [6.58, 2.872, 15.982], [10.926, 2.479, 23.672], [5.678, 8.043, 21.859], [2.154, 5.612, 19.617], [5.862, 5.766, 19.572], [3.945, 8.164, 18.064], [5.764, 0.144, 19.563], [6.28, 0.596, 16.212], [7.406, 1.428, 19.924], [10.93, 5.289, 23.615], [3.93, 0.039, 23.621], [2.179, 2.792, 21.857], [7.201, 2.844, 18.48], [3.896, 3.271, 18.129], [9.181, 8.047, 21.855], [2.181, 0.066, 21.667], [9.182, 5.318, 21.661], [9.179, 1.326, 23.241], [10.93, 7.73, 23.672], [9.415, 5.221, 19.254], [7.426, 2.477, 23.668], [5.676, 0.064, 21.661], [7.43, 0.037, 23.612], [0.503, 7.809, 17.851], [9.342, 2.217, 16.197], [5.679, 5.315, 21.663], [9.2, 8.697, 17.994], [5.677, 1.327, 23.242], [9.178, 2.796, 21.854], [9.184, 0.067, 21.659], [10.928, 3.912, 22.146], [2.181, 5.314, 21.663], [7.429, 9.161, 22.146], [7.372, 9.316, 15.964], [3.929, 2.48, 23.674], [10.959, -1.162, 19.993], [7.428, 3.912, 22.146], [3.929, 9.162, 22.152], [3.977, 6.761, 19.777], [7.365, 0.807, 12.259], [6.652, 4.999, 13.975], [7.478, 4.175, 20.017], [5.399, 1.727, 18.286], [2.182, 8.041, 21.855], [9.18, 6.579, 23.243], [3.914, 4.1, 19.969], [3.929, 5.288, 23.618], [10.929, 0.038, 23.618], [5.676, 2.794, 21.852], [7.359, 9.375, 19.969], [7.429, 7.728, 23.672], [10.935, 4.226, 20.084], [5.768, 4.321, 18.13], [5.52, 6.887, 17.829], [5.696, -0.919, 17.861], [10.48, 0.491, 16.51], [3.794, 4.246, 16.326], [8.076, 1.084, 14.869], [7.418, 2.86, 13.571], [7.698, 6.57, 19.184], [0.75, 7.722, 15.76], [5.942, 5.051, 16.041], [7.51, 9.548, 13.851], [4.587, 5.811, 12.727], [3.998, 8.294, 16.117], [4.054, -1.284, 14.357], [7.54, 6.393, 16.262], [1.59, 4.996, 16.167], [9.12, 0.039, 19.32], [5.73, -0.013, 14.346], [2.067, 4.222, 18.138], [0.907, 2.817, 16.021], [2.494, 7.746, 13.661], [-0.031, 8.529, 13.341], [2.676, 6.01, 12.405], [1.726, 5.15, 14.246], [1.958, 0.815, 16.283], [10.355, 5.831, 17.404], [10.918, 6.731, 19.612]]}, "run_times": ["melt and quench of 2 cells with the learned potential PET-MAD, 64 runs (168 atoms): 2,762 to 5,632 s each on 4 vCPUs (AMD EPYC, Intel Xeon).", "r²SCAN relaxation, 128 runs (168 atoms): 359 to 2,607 s each on 16 vCPUs (AMD EPYC, Intel Xeon).", "HSE06 single point, 4 runs (168 atoms): 468 to 1,078 s each on 16 vCPUs (AMD EPYC, Intel Xeon)."]}